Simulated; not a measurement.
{"formula": "BiSbTe3", "space_group": "P2_1/m", "property": "quasiparticle band gap", "method": {"name": "G₀W₀ from r²SCAN, without phonons or spin–orbit coupling, but for the values that name the coupling", "program": "dft", "known_error": "In our tests on nine simple compounds of Tl, Pb or Bi, G₀W₀ from r²SCAN was 0.3 eV too wide on average with spin–orbit coupling."}, "notes": ["For the gap with spin–orbit coupling, each band edge is moved as the coupling moves it in r²SCAN.", "The DFT code gives the quasiparticle levels, and our own scripts extrapolate them in plane waves and k-points and interpolate them onto a denser mesh of k-points.", "Coordinates of k are in the reciprocal axes of the conventional cell.", "The remaining notes are on the crystal's structure and ground state.", "The ground state's two gaps alone don't show whether spin–orbit coupling has inverted the bands."], "caution": "The crystal's structure or ground state is in some doubt; see the notes after the results.", "structure": {"cell": {"a": 7.435, "b": 4.305, "c": 11.295, "beta": 100.95}, "sites": [["Bi", "2e", 0.1388, 0.25, 0.1425], ["Sb", "2e", 0.2649, 0.25, 0.5002], ["Te", "2e", 0.5365, 0.25, 0.3373], ["Te", "2e", 0.7418, 0.25, 0.0193], ["Te", "2e", 0.9635, 0.25, 0.6655]], "relaxed_in": "r²SCAN+rVV10", "starting_structure": "a calculated one from the Alexandria database"}, "values": {"band_gap_eV": 0.86, "gap_type": "indirect", "valence_top_at": "near k = (0.14, 0.02, −0.02)", "conduction_bottom_at": "zone-boundary point k = (0.5, 0, −0.5)", "least_direct_gap_eV": 0.97, "least_direct_gap_at": "Γ", "numerical_error_eV": 0.06, "quasiparticle_weight_at_valence_top": 0.76, "quasiparticle_weight_at_conduction_bottom": 0.77, "gap_between_the_same_states_in_r²SCAN_eV": 0.65, "gap_between_the_same_states_with_bare_exchange_eV": 3.8, "band_gap_with_spin_orbit_eV": 0.43, "conduction_bottom_with_spin_orbit_at": "near k = (0.29, 0, 0.33)", "least_direct_gap_with_spin_orbit_eV": 0.59}, "ground_state": {"method": "r²SCAN+rVV10", "program": "dft", "energy_above_hull_meV_per_atom": 40, "band_gap_eV": 0.64, "band_gap_with_spin_orbit_eV": 0.22, "magnetic_order": "none"}, "notes_on_the_results": {"notes": ["G₀W₀ starts from r²SCAN without rVV10, whose gap on this structure is 0.65 eV.", "On 36 k-points, with the screening and the empty bands cut off at 100 eV, G₀W₀'s gap is an unconverged 0.77 eV. Extrapolating the mesh, from 18 and 36 points, changes that by +0.01 eV. Extrapolating the basis, by runs with harder PAW files and cutoffs of up to 260 eV on a coarser mesh, and by a remainder that is fitted to higher cutoffs in small cells, changes it by +0.08 eV. An edge lies between the mesh's points, where the correction is interpolated. The numerical error is about ±0.06 eV, mostly from the basis.", "With the coupling, r²SCAN's least direct gap is 0.39 eV. Its bands are taken not to be inverted, since the states on the gap's two sides don't exchange their weights on the elements.", "The remaining notes are on the crystal's structure and ground state.", "Another structure of this formula, one from the Materials Project in space group R3m, lies 34 meV per atom below the crystal."]}, "run_times": {"this_property": ["G₀W₀@r²SCAN quasiparticle energies with their ground state, 2 runs (10 atoms): 26 s (18 k-points, 884 bands, 100 eV screening cutoff) and 93 s (2 k-points, 3,471 bands, 260 eV screening cutoff) on 16 vCPUs (AMD EPYC).", "G₀W₀@r²SCAN quasiparticle energies with their ground state (10 atoms, 36 k-points, 884 bands, 100 eV screening cutoff): 28 s on 60 vCPUs (Intel Xeon).", "G₀W₀@r²SCAN quasiparticle energies with their ground state, 3 runs (10 atoms, 2 k-points): from 20 s (884 bands, 100 eV screening cutoff) to 92 s (1,800 bands, 165 eV screening cutoff) on 4 vCPUs (AMD EPYC), summing to 2.6 min.", "r²SCAN+rVV10 single point with band energies (10 atoms, 72 k-points, bands at 15 k-points): 7 s on 16 vCPUs (AMD EPYC).", "r²SCAN+rVV10 single point with band energies (10 atoms, 72 k-points, bands at 3 k-points): 16 s on 4 vCPUs (AMD EPYC).", "r²SCAN single point, 2 runs (10 atoms): 11 s (24 k-points) and 26 s (120 k-points) on 4 vCPUs (AMD EPYC).", "r²SCAN single point with band energies, 2 runs (10 atoms, 72 k-points): 11 s (bands at 75 k-points) and 16 s (bands at 136 k-points) on 16 vCPUs (AMD EPYC).", "r²SCAN single point with band energies (10 atoms, 72 k-points, bands at 30 k-points): 24 s on 4 vCPUs (AMD EPYC).", "r²SCAN+SOC single point with band energies, 2 runs (10 atoms, 48 k-points): 21 s (with a search for the band edges over many further k-points) and 21 s (bands at 9 k-points) on 16 vCPUs (AMD EPYC).", "r²SCAN single point with band energies, 2 runs (10 atoms): 15 s (72 k-points, bands at 3 k-points) and 17 s (48 k-points, bands at 9 k-points) on 4 vCPUs (AMD EPYC).", "Together these used 98 vCPU-minutes."]}}